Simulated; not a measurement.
{"formula": "La3MoO7", "space_group": "Pmn2_1", "property": "electric field gradients and quadrupole couplings", "method": {"name": "r²SCAN+U (U = 2.7 eV on Mo)", "program": "dft", "known_error": "In our tests on 74 crystals, none a known magnet or with a U, 83 quadrupole couplings lay typically 10% from the measured ones, but small ones can be far off, and in four salts with nearly degenerate d orbitals Fe's Mössbauer splittings were mostly 1.6 to 3 times too large."}, "notes": ["The gradients are for atoms at rest. Vzz is the tensor's principal value of largest size. A coupling is the size of eQVzz/h, for the isotope's tabulated quadrupole moment Q (Stone, IAEA, INDC(NDS)-0833, 2021). A site's number counts its element's sites in the structure's order.", "The gradients are those of the magnetic state, whose order, uneven filling of the orbitals or slight distortion can give a site a gradient or an asymmetry that the structure's symmetry forbids. Where it makes a site's atoms differ, the largest is given. An NQR line leaves out the hyperfine field of that order, which would split it.", "The remaining notes are on the crystal's structure and ground state.", "The gap in r²SCAN+U may be too narrow, but a U on Mo or W can also open a gap in a crystal that is really a metal.", "r²SCAN+U can choose the wrong magnetic order, or give one to a crystal that really has none.", "A U can give moments to a compound with one d electron that really has none, as it does the metal SrVO₃, and VO₂, whose ions really pair.", "With a U, an order of the d orbitals can distort a crystal far more than it really does."], "caution": "Some of these results are doubtful; see the notes after them.", "values": {"sites": {"La1": {"Vzz_1e21_V_per_m2": 20.5, "asymmetry": 0.73, "Vzz_axis": "at 83° to its shortest bond (to O)", "isotope": "139La", "quadrupole_coupling_size_MHz": 102, "highest_NQR_line_MHz": 20.6}, "La2": {"Vzz_1e21_V_per_m2": 19.6, "asymmetry": 0.94, "Vzz_axis": "at 85° to its shortest bond (to O)", "isotope": "139La", "quadrupole_coupling_size_MHz": 97.6, "highest_NQR_line_MHz": 18.9}, "La3": {"Vzz_1e21_V_per_m2": -16.9, "asymmetry": 0.82, "Vzz_axis": "towards a neighbouring O", "isotope": "139La", "quadrupole_coupling_size_MHz": 84.0, "highest_NQR_line_MHz": 16.7}, "La4": {"Vzz_1e21_V_per_m2": -17.5, "asymmetry": 0.82, "Vzz_axis": "at 13° to its shortest bond (to O)", "isotope": "139La", "quadrupole_coupling_size_MHz": 87.0, "highest_NQR_line_MHz": 17.3}, "Mo1": {"Vzz_1e21_V_per_m2": 8.27, "asymmetry": 0.5, "isotope": "95Mo", "quadrupole_coupling_size_MHz": 4.4, "highest_NQR_line_MHz": 1.26}, "Mo2": {"Vzz_1e21_V_per_m2": 12.3, "asymmetry": 0.88, "isotope": "95Mo", "quadrupole_coupling_size_MHz": 6.56, "highest_NQR_line_MHz": 1.77}, "O1": {"Vzz_1e21_V_per_m2": 4.04, "asymmetry": 0.76, "isotope": "17O", "quadrupole_coupling_size_MHz": 2.5, "highest_NQR_line_MHz": 0.688}, "O2": {"Vzz_1e21_V_per_m2": 4.14, "asymmetry": 0.26, "isotope": "17O", "quadrupole_coupling_size_MHz": 2.56, "highest_NQR_line_MHz": 0.758}, "O3": {"Vzz_1e21_V_per_m2": 1.92, "asymmetry": 0.88, "isotope": "17O", "quadrupole_coupling_size_MHz": 1.19, "highest_NQR_line_MHz": 0.321}, "O4": {"Vzz_1e21_V_per_m2": 2.58, "asymmetry": 0.43, "isotope": "17O", "quadrupole_coupling_size_MHz": 1.6, "highest_NQR_line_MHz": 0.464}, "O5": {"Vzz_1e21_V_per_m2": -2.27, "asymmetry": 0.67, "isotope": "17O", "quadrupole_coupling_size_MHz": 1.41, "highest_NQR_line_MHz": 0.393}, "O6": {"Vzz_1e21_V_per_m2": 1.16, "asymmetry": 0.79, "isotope": "17O", "quadrupole_coupling_size_MHz": 0.716, "highest_NQR_line_MHz": 0.196}, "O7": {"Vzz_1e21_V_per_m2": 1.4, "asymmetry": 0.85, "isotope": "17O", "quadrupole_coupling_size_MHz": 0.865, "highest_NQR_line_MHz": 0.235}, "O8": {"Vzz_1e21_V_per_m2": 2.27, "asymmetry": 0.73, "isotope": "17O", "quadrupole_coupling_size_MHz": 1.4, "highest_NQR_line_MHz": 0.388}}}, "structure": {"cell": {"a": 11.149, "b": 7.716, "c": 7.625}, "sites": [["La", "2a", 0, 0.2414, 0], ["La", "2a", 0, 0.7419, 0.0624], ["La", "4b", 0.2216, 0.499, 0.73], ["La", "4b", 0.2244, 0.9982, 0.3407], ["Mo", "2a", 0, 0.2534, 0.5319], ["Mo", "2a", 0, 0.7527, 0.5366], ["O", "2a", 0, 0.0043, 0.4631], ["O", "2a", 0, 0.5037, 0.6081], ["O", "4b", 0.12, 0.7139, 0.344], ["O", "4b", 0.1214, 0.2148, 0.7324], ["O", "4b", 0.1259, 0.7906, 0.7065], ["O", "4b", 0.1311, 0.4956, 0.0109], ["O", "4b", 0.1316, 0.9974, 0.0641], ["O", "4b", 0.1336, 0.2922, 0.3842]], "relaxed_in": "r²SCAN+U (U = 2.7 eV on Mo)", "starting_structure": "a calculated one from the Materials Project"}, "ground_state": {"method": "r²SCAN+U", "program": "dft", "energy_above_hull_meV_per_atom": 6, "magnetic_order": "ferromagnetic", "kind_of_order_is_decided_in_this_method": false}, "notes_on_the_results": {"notes": ["Where the asymmetry is near 1, Vzz's sign and axis say little.", "The remaining notes are on the crystal's structure and ground state.", "The crystal's relaxation began in space group Pnma with 44 atoms in the primitive cell, and didn't keep that symmetry.", "The crystal lies 6 meV per atom above another structure of this formula, one from the Materials Project in space group P2_12_12_1.", "The magnetic order is undecided, since the lowest states are too close to rank with confidence.", "The gap depends on the order: in r²SCAN+U and on the same k-points, another state, with opposed spins and no net moment, has a gap that is 0.10 eV wider.", "The electrons with a U may settle in several states, and this is the lowest that a search found in this cell."]}, "run_times": {"this_property": ["r²SCAN+U single point with electric field gradients (44 atoms, 72 k-points, spin-polarised): 3.2 min on 16 vCPUs (Intel Xeon)."]}}